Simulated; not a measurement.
{"formula": "MgPt4Zn2Ge", "space_group": "P4/mmm", "property": "electric field gradients and quadrupole couplings", "method": {"name": "r²SCAN", "program": "dft", "known_error": "These runs use's own PAW data, which differ from the ground state's."}, "notes": ["The gradients are for atoms at rest. Vzz is the tensor's principal value of largest size. A coupling is the size of eQVzz/h, for the isotope's tabulated quadrupole moment Q (Stone, IAEA, INDC(NDS)-0833, 2021). A site's number counts its element's sites in the structure's order.", "Spin–orbit coupling is left out, which can move the gradients at and beside Pt. In our tests it moved some heavy elements' by next to nothing, and Bi's in Bi₂Se₃ by over half.", "We haven't compared a gradient at Pt with measurement, so the known error doesn't cover it."], "caution": "Some of these results are doubtful; see the notes after them.", "values": {"sites": {"Mg": {"Vzz_1e21_V_per_m2": -0.89, "asymmetry": 0.0, "isotope": "25Mg", "quadrupole_coupling_size_MHz": 4.28, "highest_NQR_line_MHz": 1.28}, "Pt": {"Vzz_1e21_V_per_m2": 13.4, "asymmetry": 0.73, "Vzz_axis": "along c"}, "Zn1": {"Vzz_1e21_V_per_m2": -4.77, "asymmetry": 0.0, "isotope": "67Zn", "quadrupole_coupling_size_MHz": 14.1, "highest_NQR_line_MHz": 4.22}, "Zn2": {"Vzz_1e21_V_per_m2": -2.01, "asymmetry": 0.0, "isotope": "67Zn", "quadrupole_coupling_size_MHz": 5.92, "highest_NQR_line_MHz": 1.78}, "Ge": {"Vzz_1e21_V_per_m2": -1.89, "asymmetry": 0.0, "isotope": "73Ge", "quadrupole_coupling_size_MHz": 8.95, "highest_NQR_line_MHz": 1.49}}}, "structure": {"cell": {"a": 4.04, "c": 7.21}, "sites": [["Mg", "1a", 0, 0, 0], ["Pt", "4i", 0, 0.5, 0.2602], ["Zn", "1b", 0, 0, 0.5], ["Zn", "1c", 0.5, 0.5, 0], ["Ge", "1d", 0.5, 0.5, 0.5]], "relaxed_in": "r²SCAN", "starting_structure": "a calculated one from the Open Quantum Materials Database"}, "ground_state": {"method": "r²SCAN", "program": "dft", "energy_above_hull_meV_per_atom": 80, "magnetic_order": "none"}, "notes_on_the_results": {"notes": ["By Löwdin's projections in the DFT code, Pt's d orbitals hold 9.21 electrons, and dxy + dx²−y² − (dxz + dyz)/2 − dz² is −0.08, with z along the axis of Vzz. These counts move charge from anions to cations, so they compare only between sites with like neighbours, and to about 0.03 electron. A positive imbalance makes Vzz more positive, but uneven p orbitals, which aren't counted, often outweigh it.", "The gradient at Pt is what is left of large parts that cancel.", "At Mg, Zn1, Zn2 and Ge, a coarser mesh of k-points may change the gradient by up to a quarter, or by 0.04 × 10²¹ V/m² where it is small."]}, "run_times": {"this_property": ["r²SCAN single point with electric field gradients (8 atoms, 3,200 k-points): 71 s on 4 vCPUs (Intel Xeon).", "r²SCAN single point with electric field gradients on a coarser k-mesh as a check (8 atoms, 1,452 k-points): 43 s on 4 vCPUs (Intel Xeon).", "r²SCAN single point (8 atoms, 720 k-points): 22 s on 4 vCPUs (AMD EPYC).", "Together these used 9.1 vCPU-minutes."]}}